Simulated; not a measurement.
{"step": "CHCHCHO* → CHCHCH* + O*", "face": "Cu(111)", "about": "Part of a network of reactions for the thermal atomic layer deposition of Cu on itself. The slab was cut from the crystal at rev-vdW-DF2's lattice (a = 3.608 Å), and is 6.2 Å thick, with its lowest 50% of atoms held. In rev-vdW-DF2's tests of this slab with Cl, CO and an adatom, a finer k-mesh than the energies' moved an energy of adsorption by up to 0.02 eV (1.4%), a wider cell (where the site was the same) by 0.03 eV (2.2%), and more held layers by 0.04 eV (3.0%), where the percentages are of those energies' mean size.", "method": "Plane-wave PAW DFT in our DFT code. rev-vdW-DF2 made the structures and vibrations, from starts that learned potentials proposed, and r²SCAN+rVV10, optB88-vdW and RPBE are single points on those structures. optB88-vdW is close kin to rev-vdW-DF2, so their agreement shows little, and RPBE has no dispersion, so it binds large fragments too weakly. A star marks what is adsorbed. Each fragment is alone in its cell on a clean face, where a film that grows is crowded and rough. Energies are electronic, with no zero-point energy unless they say so. The slab is Cu64, with its lowest 32 atoms held, in a cell of 0.90 nm² by 22.5 Å, with a dipole correction. Its k-mesh is 2×2 shifted for structures and 4×4 shifted for energies, which are extrapolated from a Gaussian smearing of 0.2 eV. Each energy had a search for lower electronic states. rev-vdW-DF2's also tested for a magnet, and the other methods have spin only where it found one. Wavenumbers are with the slab held still, so by the reduced mass the stretch of a bond to one of its atoms is too low, by up to about half where that atom is much the lighter. Reactants and products are each at their lowest found, and apart, from runs that aren't among those timed here. Atoms count as bonded within 1.22 times the sum of their covalent radii plus 0.1 Å, and hollows of different stacking aren't told apart.", "search": "The learned potential PET-MAD began 18 scans and 40 guesses with the bonds half made, and refined the lowest, which it also tried at 24 other places. Another learned potential climbed from 32 copies of the lowest tops. DFT tried 4 of the lowest paths, and a lower one may exist. Moves between sites and conformers are taken to be faster than the step. One calculator jumped between all these structures, which is the likely cause of any warning on its trajectory's energy.", "known_errors": ["Against 15 barriers of small molecules on Ru, Rh, Ir and NiAl, derived from measurements (three are those of functionals that match molecular beams, one of them RPBE), the mean absolute error was 0.41 eV (46% of the mean size) in rev-vdW-DF2, 0.50 (55%) in r²SCAN+rVV10, 0.35 (39%) in optB88-vdW and 0.16 (18%) in RPBE. On average rev-vdW-DF2 put the 7 from the gas 0.56 eV (77%) too low, the 5 splittings on the surface 0.29 eV (31%) too low and the 3 recombinations 0.28 eV (22%) too high. In rev-vdW-DF2, 29 differences between them of over 0.2 eV (0.87 on average) were 58% off, and 86% had the right sign. So rev-vdW-DF2 missed our pass mark (0.2 eV and 25%, with differences under 50% off and 85% right in sign). RPBE met it. Trends between faces are barely tested. No measured case had a halogen, a precursor or a large ligand, or was on Mo or a silicide.", "A random 162 steps were searched again on PET-MAD alone, about three times as hard and from another seed. In rev-vdW-DF2 its top was over 0.1 eV lower (about 14% of a typical barrier) in 24, and that much higher in 11. Only 10 of the lower ones were converged saddles that lead to the products, and those were at most 0.5 eV lower.", "As a test of the program alone, VASP made r²SCAN+rVV10 single points on the same structures for 1099 steps of smaller fragments without spin. Its barriers differed from our DFT code's by a mean 0.004 eV (0.6% of their mean size), and by at most 0.03."], "outcome": "The top is a saddle that was converged on DFT's forces, with a negative curvature along its mode. DFT relaxations from its two sides gave the structures before and after it. Those could stop at 0.05 eV/Å, so either may be a shelf and no true minimum.", "top_above_the_reactants_eV": {"rev-vdW-DF2": 1.52, "r²SCAN+rVV10": 1.41, "optB88-vdW": 1.55, "RPBE": 1.81, "range": "0.40 eV, 25% of their mean size (0.14 eV without RPBE)"}, "reaction_energy_eV": {"rev-vdW-DF2": 0.64, "r²SCAN+rVV10": 0.3, "optB88-vdW": 0.71, "RPBE": 0.99, "range": "0.69 eV, 105% of their mean size (0.41 eV without RPBE)", "signs": "agree"}, "rates": {"about": "By transition-state theory, at kT/h over the highest in free energy of the top and the two sides, with no tunnelling, diffusion or count of equivalent paths. Where two fragments meet, a constant is per site, and is to be multiplied by both coverages. The adsorbate's atoms vibrate harmonically on a rigid slab, with imaginary modes and those under 50 cm⁻¹ raised to that, which understates the entropy of what is loosely bound.", "°C": [200, 300, 400], "forward": {"rev-vdW-DF2_zero_point_change_to_the_top_eV": -0.07, "rev-vdW-DF2_prefactor_over_the_top_at_300_°C_per_s": "1.4e+12", "log10_rate_constant_per_s": {"rev-vdW-DF2": [-3.4, -0.6, 1.3], "r²SCAN+rVV10": [-2.2, 0.4, 2.2], "optB88-vdW": [-3.7, -0.9, 1.1], "RPBE": [-6.5, -3.2, -0.9], "range": [4.3, 3.6, 3.1], "range_without_RPBE": [1.5, 1.3, 1.1]}}, "backward": {"rev-vdW-DF2_zero_point_change_to_the_top_eV": -0.01, "rev-vdW-DF2_prefactor_over_the_top_at_300_°C_per_s": "1.2e+13", "log10_rate_constant_per_s": {"rev-vdW-DF2": [3.8, 5.4, 6.6], "r²SCAN+rVV10": [1.4, 3.4, 4.9], "optB88-vdW": [4.2, 5.8, 6.9], "RPBE": [4.4, 5.9, 7.0], "range": [3.0, 2.5, 2.1], "range_without_RPBE": [2.8, 2.4, 2.0]}}}, "in_rev-vdW-DF2": {"apart": {"CHCHCHO*": "C to 3 Cu; O to 1 Cu", "CHCHCH*": "C to 3 Cu (×2); C to 1 Cu", "O*": "O to 3 Cu"}, "along_the_path": {"before": {"eV_against_the_top_on_the_structures_mesh": -1.6, "parting_C5–O7_Å": 1.26, "bonded": "C to 3 Cu; O to 1 Cu"}, "top": {"eV_against_the_top_on_the_structures_mesh": 0.0, "parting_C5–O7_Å": 2.02, "bonded": "C to 3 Cu; C to 1 Cu; O to 3 Cu"}, "after": {"eV_against_the_top_on_the_structures_mesh": -0.61, "parting_C5–O7_Å": 3.21, "bonded": "C to 3 Cu (×2); C to 1 Cu; O to 3 Cu"}}, "at_the_top": {"bonds_to_the_slab_Å": {"C1–Cu(s)": [2.0, 2.16, 2.23], "C5–Cu(s)": [1.92], "O7–Cu(s)": [1.93, 1.98, 1.99]}, "own_bonds_Å": {"C1–H2": 1.1, "C1–C3": 1.4, "C3–H4": 1.1, "C3–C5": 1.42, "C5–H6": 1.09}, "bader_charge_e": -1.28, "bader_charges_e": {"C1": -0.4, "H2": 0.03, "C3": -0.01, "H4": 0.04, "C5": -0.14, "H6": 0.07, "O7": -0.87}, "work_function_eV": {"clean": 5.02, "with_it": 4.6}, "d_band_centre_of_the_bonded_atoms_when_clean_eV": -2.44, "largest_move_of_a_slab_atom_Å": 0.15, "wavenumbers_cm-1": "312i 115 157 212 286 335 361 378 439 612 705 834 904 1029 1090 1178 1252 1371 2940 2968 3081", "structure_Å": "C1 0.00 0.00 1.59; H2 -0.71 -0.56 2.22; C3 0.78 0.90 2.33; H4 0.60 0.98 3.42; C5 1.77 1.74 1.79; H6 2.30 2.42 2.46; O7 3.48 0.81 1.26; Cu(s) -1.49 -0.62 0.05; Cu(s) -0.28 1.58 0.14; Cu(s) 1.01 -0.73 0.02; Cu(s) 2.27 1.67 -0.06; Cu(s) 3.57 -0.73 0.09; Cu(s) 4.89 1.59 0.12"}}, "run_times": ["a search for a fragment's poses with the learned potential PET-MAD (71 atoms): 466 s on 16 vCPUs (AMD EPYC).", "a search for a step's saddles with the learned potential PET-MAD (71 atoms): 554 s on 16 vCPUs (AMD EPYC).", "rev-vdW-DF2 search for a saddle and its ends in our DFT code, with the learned potential PET-MAD choosing the steps, 2 runs (71 atoms): 601 to 781 s each on 16 vCPUs (AMD EPYC).", "rev-vdW-DF2 relaxation of a slab in our DFT code (64 atoms): 33 s on 16 vCPUs (AMD EPYC).", "rev-vdW-DF2 single point on a slab in our DFT code, with a search for lower electronic states, 3 runs (64 to 71 atoms): 61 to 567 s each on 16 vCPUs (AMD EPYC, Intel Xeon).", "r²SCAN+rVV10 single point on a slab in our DFT code, with a search for lower electronic states, 2 runs (64 to 71 atoms): 156 to 319 s each on 16 vCPUs (AMD EPYC, Intel Xeon).", "optB88-vdW single point on a slab in our DFT code, with a search for lower electronic states, 2 runs (64 to 71 atoms): 51 to 137 s each on 16 vCPUs (AMD EPYC, Intel Xeon).", "RPBE single point on a slab in our DFT code, with a search for lower electronic states, 2 runs (64 to 71 atoms): 42 to 67 s each on 16 vCPUs (AMD EPYC, Intel Xeon).", "searches for saddles and their ends with a learned potential, and not DFT (71 atoms): 15 s on one shared H100.", "rev-vdW-DF2 force constants of an adsorbate by finite differences in our DFT code, 2 runs (71 atoms): 555 to 989 s each on 16 vCPUs (Intel Xeon)."]}